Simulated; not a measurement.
{"formula": "LaMnGe", "space_group": "P4/nmm", "property": "phonon-limited electrical resistivity", "method": {"name": "Harmonic phonons and their coupling to each spin's electrons by linear response in PBEsol, without spin–orbit coupling, and then the Boltzmann equation with the spins held in the ground state's order, whose result our own script scales to the converged plasma energies", "program": "dft", "known_error": "It leaves out magnons and disorder of the spins, and in our tests it gave 0.24 to 0.79 times the measured resistivities of seven magnets that are ordered at 300 K, and Fe's current a polarisation of 21%, against 77% measured in a film (arXiv:2412.20531)."}, "notes": ["The mesh of phonons stands for a supercell 11 Å wide.", "The resistivity that is given without an axis is the inverse of the conductivity's mean over directions, any mean free path is a mean too, and each plasma energy a root mean square.", "Magnons and disorder of the spins are left out. They add to the resistivity and mix the two spins' currents, the more so the nearer the ordering temperature is, which isn't calculated here.", "A magnet's phonons are interpolated plainly, with no correction from the mesh for the Fermi surface, which can put λ a fifth or more off.", "These numbers are for spins that are held in order, which can itself make directions differ. If the real crystal orders only below 300 K, or not at all, then at 300 K its current isn't polarised, and any disordered moments may scatter more than the phonons do.", "It's in PBEsol since we don't run r²SCAN's linear response on magnets.", "The remaining notes are on the crystal's structure and ground state.", "r²SCAN can give a metal moments that are too large, or that the real one lacks, and can choose the wrong order.", "r²SCAN's large moments on Mn made several metals' volumes over 5% too large in our tests."], "caution": "Some of these results are doubtful; see the notes after them.", "values": {"resistivity_300K_microohm_cm": 120, "resistivity_by_axis_300K_microohm_cm": {"a": 120, "c": 100}, "current_weighted_mean_free_path_300K_nm": 4.3, "size_of_the_currents_spin_polarisation_percent": 0, "carriers_by_spin": {"each": {"plasma_energy_eV": 1.1, "states_at_fermi_level_per_eV_per_atom": 0.22, "electron_phonon_coupling_lambda": 0.24, "transport_electron_phonon_coupling": 0.25}}}, "structure": {"origin_choice": 2, "cell": {"a": 4.254, "c": 7.587}, "sites": [["La", "2c", 0.25, 0.25, 0.3354], ["Mn", "2a", 0.75, 0.25, 0], ["Ge", "2c", 0.25, 0.25, 0.7982]], "relaxed_in": "r²SCAN", "starting_structure": "a calculated one from the Materials Project"}, "ground_state": {"method": "r²SCAN", "program": "dft", "energy_above_hull_meV_per_atom": 0, "magnetic_order": "antiferromagnetic"}, "notes_on_the_results": {"notes": ["The ground state is a semimetal, whose bands overlap by under 0.5 eV, so the values depend strongly on where the functional puts the bands' edges. Two such crystals that we compared with measurements got only about a third of their measured resistivities.", "The values aren't for the structure given, but for the one to which it relaxes again in PBEsol, where its volume is 8.2% smaller and its cell's proportions change by 3%. The moments within its atoms' spheres are 26% below the ground state's.", "The two spins conduct alike along every direction, so the current isn't polarised.", "Any mean free path isn't scaled to the converged plasma energies, and its convergence wasn't checked. With an eighth of the points on the mesh for the Fermi surface, the resistivity differs by up to 7%. For any spin that carries much of the current, the full mesh's density of states is within 3% of the converged one. The phonons' own mesh wasn't refined. At q = (0, 0, 0.5), q = (0.5, 0, 0.5) and q = (0.5, 0.5, 0.5) in the reciprocal axes of the cell that is given, where a distortion would double the primitive cell, the phonons are merely interpolated, so an instability there could be missed.", "In PBEsol the crystal relaxed again to a volume 8% smaller than the ground state's. So a difference from a value for the structure given may be partly the structure's."]}, "run_times": {"this_property": ["PBEsol single point, 2 runs (6 atoms, spin-polarised): 6 s (64 k-points) and 23 s (720 k-points) on 4 vCPUs (AMD EPYC).", "PBEsol relaxation (6 atoms, 294 k-points, spin-polarised, 6 steps): 29 s on 4 vCPUs (Intel Xeon).", "PBEsol DFPT electron–phonon coupling with its ground state and Boltzmann resistivity (6 atoms, 216 k-points, 8-point q-mesh, 4,096-point fine k- and q-mesh, spin-polarised): 13 min on 16 vCPUs (AMD EPYC).", "Together these used 3.4 vCPU-hours."]}}